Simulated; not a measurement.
{"formula": "Y3WC3", "space_group": "Cmcm", "property": "plasma frequency and Fermi velocity", "method": {"name": "r²SCAN", "program": "The DFT code and BoltzTraP2 26.3.1", "known_error": "In our tests on 28 metals, its plasma frequencies missed the measured ones by 13% in the median and were mostly too high, most of all in the magnets Fe and FeSn, at 1.7 and 2.6 times the measured."}, "notes": ["BoltzTraP2 interpolated the bands from 155 irreducible k-points. The sums over the Fermi surface are at 300 K, without spin–orbit coupling. The plasma frequency is Drude's, unscreened. All electrons are taken to have one mean free path λ, which isn't calculated. Correlations that make electrons heavier are left out.", "These are the figures of the magnetic order that is given, and can change much with that order."], "caution": "The crystal's structure or ground state is in some doubt; see the notes after the results.", "structure": {"cell": {"a": 8.813, "b": 10.609, "c": 5.17}, "sites": [["Y", "4c", 0, 0.1105, 0.25], ["Y", "8g", 0.2149, 0.3843, 0.25], ["W", "4c", 0, 0.6919, 0.25], ["C", "4c", 0, 0.876, 0.25], ["C", "8g", 0.2057, 0.6189, 0.25]], "relaxed_in": "r²SCAN", "starting_structure": "a calculated one from the Alexandria database"}, "values": {"plasma_frequency_eV": 2.14, "rms_fermi_velocity_1e5_m_per_s": 3.12, "resistivity_times_mean_free_path_1e-16_ohm_m2": 36.0, "lowest_plasma_frequency_eV": 1.25, "highest_plasma_frequency_eV": 3.16, "resistivity_times_mean_free_path_along_best_axis_1e-16_ohm_m2": 18.2, "resistivity_times_mean_free_path_along_worst_axis_1e-16_ohm_m2": 80.5, "spin_polarisation_of_current_percent": 23}, "ground_state": {"method": "r²SCAN", "program": "dft", "energy_above_hull_meV_per_atom": 0, "magnetic_order": "ferromagnetic", "kind_of_order_is_decided_in_this_method": false}, "notes_on_the_results": {"notes": ["The plasma frequency is 3.16 eV along c, 1.49 along b and 1.25 along a, with a root mean square of 2.14.", "The resistivity times λ is 18.2 × 10⁻¹⁶ Ω m² along c, 63.3 along b and 80.5 along a, with a harmonic mean of 36.0.", "The mean plasma frequency is 1.68 eV for the majority spin and 1.33 eV for the minority spin, which add in squares. In these sums the two spins have 0.18 and 0.13 states per eV and atom, with root-mean-square velocities of 3.19 and 3.03 × 10⁵ m/s. With one relaxation time, the current's spin polarisation is 23%, in favour of the majority spin.", "The remaining notes are on the crystal's structure and ground state.", "The magnetic order is undecided, since a rougher run with opposed spins, which are slight within the atomic spheres, ended near or below parallel spins and wasn't followed up. DFT often gives a metal weak moments that the real one lacks, so this one's may not be real."]}, "run_times": {"this_property": ["r²SCAN single point with band energies, 3 runs (14 atoms, 360 k-points, spin-polarised): from 23 s (bands at 64 k-points) to 35 s (bands at 320 k-points) on 16 vCPUs (AMD EPYC), summing to 85 s.", "BoltzTraP2, band interpolation and Boltzmann transport, 2 runs (14 atoms, 9 bands): 2 s (155 irreducible k-points) and 3 s (64 irreducible k-points) on 4 vCPUs (AMD EPYC).", "Together these used 23 vCPU-minutes."]}}